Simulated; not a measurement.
{"formula": "V2MoS6", "space_group": "C2/m", "property": "band gap", "method": {"name": "HSE06, without phonons or spin–orbit coupling", "program": "dft", "known_error": "In our tests HSE06 left no gap in two magnets that are measured to have one of about 1 eV or more."}, "notes": ["The calculation keeps the crystal's symmetry, so it could miss a gap that needs orbitals or charges to order, or atoms to pair.", "The remaining notes are on the crystal's structure and ground state.", "Without a U, r²SCAN+rVV10 can turn an insulating sulfide or selenide with moments into a metal, as r²SCAN did GaV₄S₈ in our tests, though most such metals had no gap in HSE06 either.", "r²SCAN+rVV10 can give a metal moments that are too large, or that the real one lacks, and can choose the wrong order."], "structure": {"cell": {"a": 15.209, "b": 3.187, "c": 7.07, "beta": 110.52}, "sites": [["V", "4i", 0.346, 0, 0.6932], ["Mo", "2a", 0, 0, 0], ["S", "4i", 0.1689, 0, 0.0823], ["S", "4i", 0.1733, 0, 0.5653], ["S", "4i", 0.502, 0, 0.7438]], "relaxed_in": "r²SCAN+rVV10", "starting_structure": "a calculated one from the Alexandria database"}, "values": {"band_gap_eV": 0.0, "sizes_of_the_largest_moments_within_atomic_spheres_μB": {"V": 0.93}}, "ground_state": {"method": "r²SCAN+rVV10", "program": "dft", "energy_above_hull_meV_per_atom": 112, "band_gap_eV": 0.0, "magnetic_order": "antiferromagnetic"}, "notes_on_the_results": {"notes": ["The valence and conduction bands overlap, by at least 0.29 eV.", "HSE06's result is from a start with a U on the d or f orbitals (but none in the result), which ends 2 meV per atom below the usual start, with no atom moved."]}, "run_times": {"this_property": ["HSE06 single point with band energies, 2 runs (18 atoms, 54 k-points, bands at 12 k-points, spin-polarised): 2.1 to 3.2 min each on 16 vCPUs (AMD EPYC).", "PBEsol+U single point, 6 runs (18 atoms, 12 k-points, spin-polarised): 12 to 34 s each on 4 vCPUs (AMD EPYC), summing to 2.0 min.", "PBEsol+U search for the lowest filling of the orbitals (18 atoms, 12 k-points, spin-polarised, light settings): 9.0 min on 4 vCPUs (AMD EPYC).", "HSE06 single point (18 atoms, 54 k-points, spin-polarised): 6.0 min on 16 vCPUs (Intel Xeon).", "Together these used 3.7 vCPU-hours."]}}